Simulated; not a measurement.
{"series": "Guests making the same hops into vacancies of amorphous Ti₄₇N₃₃O₂₀, in which only the guest changes", "guest": "Cu", "host": "amorphous Ti₄₇N₃₃O₂₀", "what": "One Cu atom on a site of Ti, hopping into a vacancy of that site's element beside it. A real glass needn't diffuse by vacancies, which can close up, above all when it's warm.", "method": "Plane-wave PAW DFT in our DFT code, in neutral cells at the host's own lattice, with a Gaussian smearing of 0.1 eV and no vibrational terms. r²SCAN relaxed the atoms to about 0.025 eV/Å, and ran climbing-image elastic bands to 0.06, at the one k-point (¼, ¼, ¼) and without the program's default test that a top has only one unstable direction. Its energies are single points with a search for lower electronic states, on a shifted 2×2×2 mesh, with a smooth cutoff centred on 540 eV, and are extrapolated to no smearing. PBEsol and RPBE have the same structures, scaled to the host's volume in that functional, with no relaxation or search of their own, so a very low barrier can come out negative. They start from r²SCAN's state, or for a foreign guest from V to Ni afresh, with a moment on it.", "search": "The learned potential PET-MAD-S 1.6 tried 24 random vacancies, each with up to three of its nearest like atoms. 20 stayed open at both ends of a hop with a barrier, and each took its easiest such hop. r²SCAN ran 12 of them for the host's own atom, and these are among those that it confirmed. So they aren't a fair sample of all its sites, and probably favour that atom over a guest. A guest starts from that atom's band. The potential also relaxed three bowed paths for it, and r²SCAN ran the lowest that went another way, if that was about as low. Other neighbours' hops, and the vacancy's way back round the guest, weren't tried.", "definitions": "The substitution energy is that of exchanging a host atom for the guest, with both elements as reservoirs. It and the binding count from any lower state to which the host relaxed once its atom was put back (host_settled_by_eV). A vacancy's formation energy is against its own element too. The binding is positive where the guest makes the vacancy cheaper to form. The barrier is the path's top over its start. The activation over the host's own atom is the guest's barrier, less that atom's on the same hop and less the binding. An element's reference is its crystal, relaxed in each functional: face-centred cubic Cu; hexagonal close-packed Ti. A rate is (kT/h) exp(−barrier/kT), with that prefactor assumed, for a guest that is already at the start. It ignores the hop back, and so is no rate of diffusion. Neighbours lie within 0.45 Å of the sum of the two covalent radii. Charges and volumes are Bader's, and are null where the program warned of unstable basins at or beside the guest, and for Be, whose charges proved erratic. Moments are Hirshfeld's, and in a host that is otherwise no magnet a small one on the cell alone may be an artefact. atoms_near lists those within 3.6 Å of the guest, by their x, y and z from it in Å. band is at the one k-point, and gives each image's distance of the guest from its start in Å, and its energy in eV. Of the other bands, an unfinished one was usually stopped as too high, so its top is no saddle, and one to no well ends under 0.05 eV below its top. band's_warnings are the program's own codes. estimated_change_at_a_relaxed_volume_eV comes from the pressures and the bulk modulus, and isn't included in any value.", "lab_check": "This sort of host hasn't been checked. In metallic glasses, changes between guests in the main method's mean activation over the host's own atom missed those in measured activation energies of diffusion by 105% of their size.", "known_errors": "Sites differ, and one guest's barriers in one host scatter by a median 60% of their mean. A missed path leaves a barrier too high. Twice as many bowed paths from another seed moved 48 barriers by a mean of 0.000 eV (0.0% of their mean size). Going from the one k-point to the mesh moved 1309 barriers of voids and vacancies by a mean of 0.05 eV (5% of their mean size), and a 3×3×3 mesh then moved 16 voids' barriers by a mean of 0.02 eV (1% of their mean size). VASP's r²SCAN, on the same structures, differed from 23 barriers by a mean of 0.005 eV (0.5% of their mean size). The test of a top's order left 13 voids' barriers unchanged, 12 of them in metallic glasses. Three more, in trial cells of nitrides, gave no comparison, as the repeat found a lower start. No larger cell was tried.", "the_host": {"cells": "3 periodic cells with no surface, chosen from four or five for a low energy and no strong Bragg peak, though so small a cell can be partly ordered or demixed. Learned potentials quenched them from the melt (NEP89, under 1 GPa, at about 400 K/ps; PET-MAD-S 1.6 at about 700 K/ps), with springs to keep hot anions from pairing. The learned PET-MAD-S 1.6 annealed each briefly and kept whichever of 400 or more local disturbances, swaps of unlike atoms among them, lowered it, and r²SCAN relaxed it to about zero stress. Such a glass can still settle further, and a deposited film can be more porous, less pure or crystalline.", "atoms_in_a_cell": {"N": 40, "O": 24, "Ti": 56}, "in_r²SCAN_without_spin": {"density_g_cm3": 4.66, "one_cell's_rough_bulk_modulus_GPa": 180, "states_at_the_Fermi_level_per_eV_and_atom": 0.39, "mean_Bader_charges_e": {"N": -1.72, "O": -1.32, "Ti": 1.79}}}, "over_the_hops": {"on_Ti_sites": {"substitution_energy_eV": {"count": 4, "mean": {"r²SCAN": 3.39, "PBEsol": 3.61, "RPBE": 3.13}, "r²SCAN's_range": [2.96, 3.69], "r²SCAN's_standard_error": 0.17, "methods'_agreement_beyond_0.05_eV": {"on_each_member's_sign": {"agree": 4, "disagree": 0}, "on_each_pair's_order": {"agree": 5, "disagree": 1}}}, "binding_to_the_vacancy_eV": {"count": 1, "mean": {"r²SCAN": -0.28, "PBEsol": -0.32, "RPBE": -0.28}, "methods'_agreement_beyond_0.05_eV": {"on_each_member's_sign": {"agree": 1, "disagree": 0}}}, "barrier_eV": {"count": 1, "mean": {"r²SCAN": 0.37, "PBEsol": 0.42, "RPBE": 0.48}, "methods'_agreement_beyond_0.05_eV": {"on_each_member's_sign": {"agree": 1, "disagree": 0}}}, "activation_over_the_host's_own_atom_eV": {"count": 1, "mean": {"r²SCAN": -0.5, "PBEsol": -0.62, "RPBE": -0.38}, "methods'_agreement_beyond_0.05_eV": {"on_each_member's_sign": {"agree": 1, "disagree": 0}}}}}, "hops": [{"hop": 1, "cell": 1, "between_sites_of": "Ti", "barrier_eV": {"r²SCAN": 0.37, "PBEsol": 0.42, "RPBE": 0.48}, "end_over_start_eV": {"r²SCAN": 0.18, "PBEsol": 0.33, "RPBE": 0.32}, "substitution_energy_eV": {"r²SCAN": 3.69, "PBEsol": 3.81, "RPBE": 3.34}, "binding_to_the_vacancy_eV": {"r²SCAN": -0.28, "PBEsol": -0.32, "RPBE": -0.28}, "activation_over_the_host's_own_atom_eV": {"r²SCAN": -0.5, "PBEsol": -0.62, "RPBE": -0.38}, "barrier_of_the_host's_own_atom_eV": {"r²SCAN": 1.15, "PBEsol": 1.36, "RPBE": 1.15}, "vacancy's_formation_energy_with_no_guest_eV": {"r²SCAN": 2.46, "PBEsol": 2.42, "RPBE": 1.74}, "log10_of_the_hop's_rate_per_s": {"100 °C": {"r²SCAN": 7.8, "PBEsol": 7.2, "RPBE": 6.4, "spread": 1.4}, "400 °C": {"r²SCAN": 10.4, "PBEsol": 10.0, "RPBE": 9.5, "spread": 0.9}}, "in_r²SCAN": {"with_no_vacancy": {"distance_from_the_site_Å": 0.5, "neighbours": {"N": {"count": 3, "shortest_Å": 1.92, "mean_Å": 2.06}, "Ti": {"count": 8, "shortest_Å": 2.59, "mean_Å": 2.93}}, "charge_e": 0.36, "volume_Å³": 12.6, "moment_μB": 0.0, "cell's_moment_μB": 1.2}, "at_the_start": {"neighbours": {"N": {"count": 3, "shortest_Å": 1.91, "mean_Å": 2.03}, "Ti": {"count": 7, "shortest_Å": 2.54, "mean_Å": 2.86}}, "charge_e": 0.46, "volume_Å³": 12.2, "moment_μB": 0.0, "cell's_moment_μB": 0.8, "atoms_near": "N -1.29 0.36 1.36; N -0.05 -2.00 -0.28; N 1.24 -0.25 -1.74; Ti -0.01 1.51 -2.04; O 2.09 -1.13 0.97; O 0.77 2.42 -0.48; Ti -1.88 -1.80 0.46; Ti -0.55 -1.47 -2.30; Ti -2.67 0.66 -0.82; Ti 1.96 -1.95 -0.96; Ti 0.85 -2.48 1.55; Ti -1.01 -0.89 2.91; N -1.87 2.42 -1.45; Ti -0.57 1.88 2.91; Ti 1.69 2.97 1.09"}, "at_the_top": {"neighbours": {"N": {"count": 1, "shortest_Å": 2.04, "mean_Å": 2.04}, "O": {"count": 2, "shortest_Å": 1.99, "mean_Å": 2.0}, "Ti": {"count": 4, "shortest_Å": 2.62, "mean_Å": 2.88}}, "charge_e": 0.8, "volume_Å³": 11.5, "moment_μB": 0.0, "cell's_moment_μB": 0.8, "atoms_near": "O 1.06 -1.44 0.89; O -0.26 1.92 -0.51; N 0.27 -0.67 -1.91; N -1.04 -2.34 -0.40; Ti -1.06 1.07 -2.14; N -2.33 -0.06 1.20; O 2.13 1.48 0.61; Ti 0.97 -2.38 -1.08; Ti 0.71 2.62 1.07; N 0.53 1.27 2.71; Ti -0.17 -2.85 1.44; Ti -1.52 -1.83 -2.41; Ti -2.81 -2.09 0.33; Ti -1.57 1.52 2.80"}, "moving_most_across_the_top": "the guest", "at_the_end": {"neighbours": {"N": {"count": 1, "shortest_Å": 2.01, "mean_Å": 2.01}, "O": {"count": 4, "shortest_Å": 2.19, "mean_Å": 2.32}, "Ti": {"count": 7, "shortest_Å": 2.59, "mean_Å": 3.06}}, "charge_e": 0.53, "volume_Å³": 12.8, "moment_μB": 0.0, "cell's_moment_μB": 0.7}, "jump_Å": 3.38, "neighbours_left_behind": 8, "other_atoms_that_moved_over_1_Å": [], "band": [[0.0, 0.0], [0.5, 0.11], [1.1, 0.38], [1.7, 0.25], [2.2, 0.14], [2.7, 0.16], [3.1, 0.18], [3.4, 0.19]], "band's_warnings": ["neb_end_point"], "moved_with_spin": false, "rise_in_the_cell's_pressure_from_start_to_top_GPa": -0.33, "estimated_change_at_a_relaxed_volume_eV": {"barrier": 0.01}}}, {"hop": 2, "cell": 1, "between_sites_of": "Ti", "no_barrier": "From both sites the guest relaxed to within 1 Å of one place, so it makes no hop between them.", "no_binding": "The guest's places with and without the vacancy are 2.4 Å apart, so the difference between two sites would count as binding.", "doubts": ["At the start, the guest lies over 1 Å from its place in the hop of the host's own atom."], "substitution_energy_eV": {"r²SCAN": 2.96, "PBEsol": 3.24, "RPBE": 2.76}, "barrier_of_the_host's_own_atom_eV": {"r²SCAN": 0.71, "PBEsol": 0.8, "RPBE": 0.75}, "vacancy's_formation_energy_with_no_guest_eV": {"r²SCAN": 2.74, "PBEsol": 3.13, "RPBE": 2.19}, "in_r²SCAN": {"with_no_vacancy": {"distance_from_the_site_Å": 1.0, "neighbours": {"N": {"count": 3, "shortest_Å": 1.94, "mean_Å": 1.99}, "Ti": {"count": 7, "shortest_Å": 2.55, "mean_Å": 2.8}}, "charge_e": 0.53, "volume_Å³": 11.0, "moment_μB": 0.0, "cell's_moment_μB": 0.9}, "at_the_start": {"neighbours": {"N": {"count": 4, "shortest_Å": 1.97, "mean_Å": 2.03}, "Ti": {"count": 6, "shortest_Å": 2.72, "mean_Å": 2.83}}, "charge_e": 0.71, "volume_Å³": 12.1, "moment_μB": 0.0, "cell's_moment_μB": 0.5, "atoms_near": "N 1.75 0.47 0.77; N -1.94 0.41 0.29; N -0.10 -1.69 1.14; N 0.22 -1.23 -1.69; Ti -2.05 -1.32 1.21; Ti 1.92 -1.69 1.02; Ti 1.36 2.36 0.72; Ti -1.50 2.28 0.71; Ti -0.23 -2.80 -0.52; O -0.27 2.80 -0.65; Ti 2.16 -1.38 -1.60; N -0.21 2.62 2.18; N -2.35 -2.64 -0.20"}}}, {"hop": 3, "cell": 2, "between_sites_of": "Ti", "no_barrier": "From both sites the guest relaxed to within 1 Å of one place, so it makes no hop between them.", "no_binding": "The guest's places with and without the vacancy are 1.1 Å apart, so the difference between two sites might count as binding.", "doubts": ["At the start, the guest lies over 1 Å from its place in the hop of the host's own atom."], "substitution_energy_eV": {"r²SCAN": 3.3, "PBEsol": 3.46, "RPBE": 3.0}, "barrier_of_the_host's_own_atom_eV": {"r²SCAN": 0.88, "PBEsol": 0.92, "RPBE": 0.84}, "vacancy's_formation_energy_with_no_guest_eV": {"r²SCAN": 2.26, "PBEsol": 2.71, "RPBE": 1.71}, "in_r²SCAN": {"with_no_vacancy": {"distance_from_the_site_Å": 0.7, "neighbours": {"N": {"count": 3, "shortest_Å": 1.93, "mean_Å": 2.0}, "Ti": {"count": 9, "shortest_Å": 2.48, "mean_Å": 2.93}}, "charge_e": 0.43, "volume_Å³": 11.7, "moment_μB": 0.0}, "at_the_start": {"neighbours": {"N": {"count": 3, "shortest_Å": 1.93, "mean_Å": 2.0}, "Ti": {"count": 6, "shortest_Å": 2.68, "mean_Å": 2.87}}, "charge_e": 0.45, "volume_Å³": 13.2, "moment_μB": 0.0, "cell's_moment_μB": 0.4, "atoms_near": "N 0.41 0.63 -1.78; N -0.85 -1.26 1.29; N 1.51 -1.34 -0.46; Ti 0.82 -2.36 0.99; N 1.14 1.24 2.13; Ti -2.33 -0.04 1.46; Ti -0.44 2.55 -0.99; Ti 0.29 -0.36 2.90; Ti 1.28 -1.19 -2.40; Ti -0.63 2.35 1.92; N -3.14 0.04 -0.23; O -1.53 -2.55 -1.30; O 1.52 2.82 -0.80; Ti -0.94 0.75 -3.19; Ti 2.11 1.52 -2.21; Ti 2.00 2.71 1.12"}}}, {"hop": 4, "cell": 3, "between_sites_of": "Ti", "no_barrier": "From both sites the guest relaxed to within 1 Å of one place, so it makes no hop between them.", "no_binding": "The guest's places with and without the vacancy are 1.6 Å apart, so the difference between two sites might count as binding.", "substitution_energy_eV": {"r²SCAN": 3.61, "PBEsol": 3.94, "RPBE": 3.41}, "barrier_of_the_host's_own_atom_eV": {"r²SCAN": 0.94, "PBEsol": 1.1, "RPBE": 1.04}, "vacancy's_formation_energy_with_no_guest_eV": {"r²SCAN": 1.98, "PBEsol": 2.32, "RPBE": 1.37}, "in_r²SCAN": {"with_no_vacancy": {"distance_from_the_site_Å": 0.7, "neighbours": {"N": {"count": 4, "shortest_Å": 2.04, "mean_Å": 2.11}, "Ti": {"count": 8, "shortest_Å": 2.41, "mean_Å": 2.69}}, "charge_e": 0.14, "volume_Å³": 11.3, "moment_μB": 0.0, "cell's_moment_μB": 0.7}, "at_the_start": {"neighbours": {"N": {"count": 3, "shortest_Å": 1.88, "mean_Å": 1.94}, "Ti": {"count": 7, "shortest_Å": 2.61, "mean_Å": 2.93}}, "charge_e": 0.66, "volume_Å³": 12.0, "moment_μB": 0.0, "cell's_moment_μB": 0.8, "atoms_near": "N -1.80 0.24 -0.47; N 1.84 0.30 -0.33; N 0.28 -1.49 1.36; Ti 2.13 -1.41 0.54; Ti -1.39 1.97 -1.11; Ti -2.06 -1.73 -0.07; N 0.29 2.79 -0.28; O -0.92 -2.24 -1.62; Ti 2.05 2.20 0.21; N -1.12 1.02 2.71; Ti -0.43 2.63 1.68; Ti -2.71 0.83 1.41; N 1.45 1.86 2.12; O -0.66 1.36 -2.81; Ti -1.09 -1.05 2.85; O -2.16 2.59 0.68; O 1.66 -1.31 -2.72; N -2.69 -1.24 1.80; Ti 2.98 0.20 -1.91"}}}], "run_times": ["r²SCAN relaxations and elastic bands in our DFT code, for a hop into a vacancy, 8 runs (119 atoms): 18 to 35 s each on one H200.", "searches for lower electronic states, and single points in r²SCAN, PBEsol and RPBE, in our DFT code, 15 runs (119 to 120 atoms): 40 to 218 s each on one H200.", "a search for paths on the learned potential PET-MAD-S 1.6, 4 runs (119 atoms): 42 to 564 s each on 4 vCPUs (AMD EPYC, Intel Xeon).", "r²SCAN relaxations in our DFT code, of a guest on the host's site, 4 runs (120 atoms): 118 to 147 s each on 8 vCPUs (AMD EPYC).", "r²SCAN relaxation of an element's crystal in our DFT code, 2 runs (1 to 2 atoms): 11 to 15 s each on 8 vCPUs (AMD EPYC).", "PBEsol relaxation of an element's crystal in our DFT code, 2 runs (1 to 2 atoms): 10 to 12 s each on 8 vCPUs (AMD EPYC).", "RPBE relaxation of an element's crystal in our DFT code, 2 runs (1 to 2 atoms): 9 to 12 s each on 8 vCPUs (AMD EPYC)."]}